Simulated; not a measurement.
{"formula": "La4Ag2C", "space_group": "C2/m", "property": "magnetic ground state among collinear orders", "method": {"name": "r²SCAN", "program": "dft", "known_error": "On metals with no moment on V to Ni or in an f shell in our tests, it told rightly whether a magnet has a net moment or is an antiferromagnet in 4 of 7, gave moments to 7 of 18 that have no magnetic order, and made weak magnets' moments several times too large. Its competing phases and elements may have used any of our builds. Put on one zero, their energies agreed within 0.13 meV per atom in nine of ten, but about one magnetic run in fifty ended in another state."}, "notes": ["The moments are spins alone, and a site's is that within a sphere whose radius is about 0.4 of its atom's shortest bond.", "A label such as La1 counts that element's sites, in the structure's order."], "caution": "Some of these results are doubtful; see the notes after them.", "values": {"magnetic_order": "antiferromagnetic", "kind_of_order_is_decided_in_this_method": true, "net_moment_μB_per_formula_unit": 0.0, "site_moments_μB": {"La1": [0.02, -0.02], "La2": [0.03, -0.03], "C": [0.01, -0.01]}, "list_of_orders": [{"order": "the ground state's order (spins opposed in all of the La2–La2 pairs at 3.57 Å, all at 3.94 Å, half at 4.10 Å, half of the La1–La1 pairs at 4.15 Å and none of the La1–La2 pairs at 4.23 Å)", "energy_meV_per_magnetic_atom": -4.5}, {"order": "spins opposed in none of the La2–La2 pairs at 3.57 Å, all at 3.94 Å and half at 4.10 Å", "energy_meV_per_magnetic_atom": -3.4}, {"order": "spins opposed in none of the La2–La2 pairs at 3.57 Å, none at 3.94 Å, all at 4.10 Å, none of the La1–La1 pairs at 4.15 Å and none of the La1–La2 pairs at 4.23 Å", "energy_meV_per_magnetic_atom": -1.1}, {"order": "parallel spins", "energy_meV_per_magnetic_atom": 0}]}, "structure": {"cell": {"a": 13.811, "b": 3.951, "c": 8.762, "beta": 125.54}, "sites": [["La", "4i", 0.0882, 0, 0.3504], ["La", "4i", 0.3531, 0, 0.9418], ["Ag", "4i", 0.3772, 0, 0.3326], ["C", "2a", 0, 0, 0]], "relaxed_in": "r²SCAN", "starting_structure": "a calculated one from the Alexandria database"}, "ground_state": {"method": "r²SCAN", "program": "dft", "energy_above_hull_meV_per_atom": null}, "notes_on_the_results": {"notes": ["By their coarse meshes of k-points, the list's energies can be several meV off.", "Spins are opposed in all of the La2–La2 pairs at 3.56 Å and in half of the La1–La2 pairs at 3.68 Å. Each spin is spread over several atoms or lies between them. The spin density's absolute value adds up to 1.41 μB per formula unit, and the moments within atomic spheres, without their signs, to 0.10. The state that counts as parallel spins has a net moment of 1.25 μB per formula unit. DFT often gives a metal weak moments that the real one lacks, so this one's may not be real.", "This is the lowest state found from 16 collinear starts. The list's distances and energies, per La, are from rougher runs with fewer k-points, on the structure relaxed from parallel spins. With the two compared states relaxed and with the full k-points, this state lies 4.6 meV per La below parallel spins. Most of the moment lies outside the spheres of the atoms that count as magnetic, so these energies aren't couplings between those atoms' spins. The list leaves out the starts that lost their opposed spins, or that were compared only on other k-points, and some higher states. On the structure relaxed from parallel spins, this order lies 3.3 meV per La below them with the full k-points, and 3.4 below them with a finer mesh.", "Another opposed order of its spins, which wasn't relaxed, may lie as low, and would have somewhat different moments and bands."]}}